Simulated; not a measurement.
{"material": "amorphous Ge₂₃Sb₁₁Se₄₂S₂₄", "nominal_atomic_percent": {"Ge": 23.0, "S": 24.0, "Sb": 11.0, "Se": 42.0}, "how_its_cells_were_made": "A learned potential (a NEP) cooled 6 melts of about 99 atoms (starting temperature 1200 K) at 0.7 K/ps, under 0.3 GPa, and another, PET-MAD, annealed them. VASP, in r²SCAN+rVV10 without spin, then relaxed each glass's atoms and volume at 0 K. The melts were cooled under a load, which was chosen to bring six trial glasses near their measured densities. So fast a quench leaves more disorder than a real glass has, and the composition may really crystallise or unmix.", "cell": "Number 1 of 6. One cell's values scatter about the glass's.", "atoms_in_the_cell": {"Ge": 22, "S": 23, "Sb": 10, "Se": 40}, "structure": {"method": "A learned potential's quench, last relaxed in r²SCAN+rVV10 by our DFT code.", "cubic_cell_side_angstrom": 14.11, "positions_angstrom": {"Ge": [[6.99, 0.21, 5.31], [0.81, 12.95, 13.76], [6.33, 11.22, 0.03], [1.43, 5.46, 12.93], [5.37, 2.65, 4.26], [7.46, 6.82, 6.54], [6.75, 0.42, 1.34], [13.73, 4.95, 7.36], [10.7, 12.05, 9.74], [7.3, 7.89, 10.23], [3.98, 3.55, 10.94], [7.57, 8.89, 2.15], [1.04, 7.74, 5.4], [13.24, 5.0, 3.98], [10.63, 9.31, 11.13], [1.58, 6.71, 2.11], [12.76, 13.17, 4.2], [5.93, 1.81, 12.28], [9.08, 2.25, 13.66], [13.94, 12.21, 10.98], [10.13, 13.67, 6.71], [2.9, 10.26, 6.99]], "S": [[3.96, 8.61, 7.85], [9.13, 13.17, 8.65], [8.01, 1.1, 12.07], [6.74, 10.6, 3.29], [7.45, 9.29, 14.06], [0.04, 0.54, 0.81], [5.37, 7.67, 11.29], [10.65, 1.74, 6.59], [2.55, 7.96, 3.71], [13.16, 11.72, 13.05], [3.89, 11.15, 5.17], [13.65, 4.6, 13.79], [6.22, 7.23, 2.77], [12.47, 13.42, 9.84], [7.12, 9.93, 9.44], [0.78, 9.77, 6.31], [13.14, 3.59, 5.67], [5.96, 13.67, 7.13], [7.44, 2.43, 5.14], [12.22, 8.37, 12.38], [7.69, 5.72, 0.18], [5.77, 4.04, 12.21], [8.26, 2.04, 1.64]], "Sb": [[1.23, 11.16, 3.25], [12.02, 6.23, 0.57], [12.2, 4.81, 10.31], [3.62, 13.4, 6.19], [0.53, 9.01, 12.29], [11.81, 13.91, 0.97], [4.76, 9.84, 10.23], [5.53, 3.89, 7.64], [7.49, 5.14, 2.57], [9.95, 8.58, 5.21]], "Se": [[8.81, 12.92, 4.87], [5.07, 4.03, 2.43], [9.36, 6.05, 5.36], [13.82, 7.97, 1.36], [11.34, 1.77, 13.41], [9.39, 4.6, 13.45], [9.37, 2.9, 7.98], [2.09, 3.26, 12.31], [5.49, 5.75, 5.83], [9.86, 11.44, 11.87], [8.08, 12.73, 0.8], [9.24, 7.47, 11.56], [2.7, 12.24, 8.32], [12.72, 11.3, 2.73], [11.91, 6.23, 8.17], [12.94, 7.25, 4.74], [10.35, 2.93, 10.08], [1.67, 6.11, 6.95], [1.2, 6.8, 11.01], [3.68, 4.96, 9.12], [1.67, 13.55, 11.62], [3.04, 6.51, 0.28], [11.42, 4.62, 2.57], [11.62, 0.93, 3.36], [5.15, 11.77, 12.27], [4.83, 0.9, 0.08], [1.0, 13.55, 4.3], [4.62, 1.31, 10.38], [0.03, 3.51, 9.15], [3.75, 2.77, 5.95], [1.24, 4.57, 3.02], [5.0, 11.07, 2.02], [5.37, 0.22, 3.44], [0.5, 10.18, 9.97], [9.87, 8.78, 2.59], [7.57, 9.13, 6.12], [12.1, 12.41, 6.36], [7.81, 6.05, 8.77], [2.26, 11.56, 0.83], [11.09, 9.87, 8.87]]}}, "density": {"method": "The volume that VASP's r²SCAN+rVV10 gave after the learned potential's quench.", "known_error": "It was about 4% under the measured density in 32 chalcogenide glasses and films.", "g_per_cm3": 3.97}, "thermal_conductivity": {"method": "Calculated by the harmonic theory of Allen and Feldman, in r²SCAN+rVV10 without spin, by our plane-wave PAW DFT code. That relaxed the cell's atoms again at its volume, to 0.003 eV/Å, and found its force constants by perturbation theory, at 300 eV and Γ. They were interpolated to 4×4×4 wavevectors, with the long-ranged forces of the Born charges. A mode's diffusivity sums its couplings to the others by the heat flux, and we gave that sum's delta function a Gaussian's standard deviation of 0.5 meV, which is four spacings of the lower half of the modes. The modes have Bose–Einstein statistics, and the structure is frozen at every temperature. Anharmonicity, the long free paths of sound waves, any electrons' heat and a film's interfaces are left out.", "known_error": "It usually reads low, and it failed its check on changes. For about 35 chalcogenide glasses and films at room temperature, it gave a median of about 0.75 of the measured value, and 0.6 to 1.15 for eight in ten. Most bulk selenides read about 0.7, as did Ge₂Sb₂Te₅, the best-measured film, while one laboratory's films and two Te-rich glasses mostly read high. It followed the changes among bulk Ge–Ga–Se glasses, but among like tellurides it did worse than assuming none. Other temperatures are unchecked, and many such glasses soften or crystallise below 600 K.", "at_300_k_w_per_m_k": 0.143, "along_x_y_and_z_at_300_k_w_per_m_k": [0.12, 0.139, 0.171], "by_temperature_w_per_m_k": {"100 K": 0.126, "150 K": 0.135, "200 K": 0.14, "250 K": 0.142, "300 K": 0.143, "400 K": 0.145, "500 K": 0.146, "600 K": 0.146}}, "dielectric_response": {"method": "Perturbation theory in r²SCAN+rVV10 by our DFT code, on one shifted k-point, with the ions' part from the harmonic modes at Γ. One soft mode can dominate that part in a cell.", "known_error": "These weren't checked against measurements, and defect levels in a quenched cell's gap can inflate them. In 99 chalcogenide cells the electronic constant was a median 6% above that of a method in VASP, and the static one 9%.", "electronic_dielectric_constant": 6.13, "static_dielectric_constant": 9.91, "mean_born_charges_e": {"Ge": 2.57, "S": -1.55, "Sb": 2.74, "Se": -1.21}}, "run_times": ["r²SCAN+rVV10 relaxation, perturbation theory with a field and Allen–Feldman sums in our DFT code (95 atoms): 699 s on 16 vCPUs (AMD EPYC)."]}